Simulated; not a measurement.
{"material": "amorphous SiO₂/largely crystalline HfO₂ with an oxide layer of 75% Y and 25% Sr", "family": "dipole layers between amorphous silica and largely crystalline hafnia", "design": {"dopant": "Sr", "codopant": "Y", "share": 75}, "added_cations_1e14_per_cm2": {"Sr": 1.81, "Y": 5.44}, "method": "Learned potentials made this structure. NEP89 quenched the two films, and PET-MAD relaxed them, and then, with every mass set to 25 u, melted the middle of the stack at 5000 K, held it at 3200 K for 4.5 ps, cooled it to 1400 K in 9 ps and then to 100 K, and relaxed it. r²SCAN at 500 eV (PAW, Γ point, dipole correction) then relaxed it for up to 12 steps, towards 0.12 eV/Å. Atoms tagged 0 stayed where the potentials put them, and those tagged 2 moved as one body. The undoped stacks' and crystalline oxides' values were calculated beforehand in the DFT code, with the same PAW files. A threshold shift is the vacuum step of a blank, which is the same stack with a layer of HfO₂, less this stack's.", "check_against_measurements": "This method missed its check: for six elements, differences between mean shifts were 0.32 V off, where 0.25 was allowed and predicting no change gives 0.44. That supports a large change's direction, and not its size. The other quantities are unchecked. Measured with Sr alone, in other stacks: the most negative of five caps of unknown dose (Kirsch et al., Applied Physics Letters, 2008), whose shifts were 0.25 to 0.6 V in size (Sivasubramani et al., VLSI Symposium 2007). Measured with Y alone, in other stacks: −0.14 V for 0.1 nm of its oxide, and −0.22 V for 0.7 nm (Zheng et al., IEEE Transactions on Electron Devices, 2022).", "limits": "There is no silicon channel, gate metal or fixed charge, and the layer was put at the interface by hand. The potentials have no explicit long-range electrostatics. PET-MAD's energies favour large dipoles more than r²SCAN's do, so it probably exaggerates differences between layers. The slab's free faces can set its gap. The melt's height is fixed by an assumed volume for each oxide, which the added thickness mostly repeats.", "note": "This is one small glass. Its step scatters from glass to glass by 0.6 to 1.2 V, depending on the layer, so only the mean of many is a prediction. A state's shares are as the DFT code divides it among the atoms, and another division would give other shares.", "zero_of_the_shifts": "The blank only adds HfO₂ to HfO₂, which should shift nothing, yet its vacuum step lies 0.26 ± 0.05 V from that of the stack with no layer, for an unknown cause. So the zero of these shifts is unsure by about that much, and those from the blank were mostly more negative than the measured ones.", "threshold_shift_of_all_cells_V": {"mean": -0.587, "standard_error": 0.08, "cells": 128, "mean_from_the_stack_with_no_layer": -0.322}, "r2SCAN": {"vacuum_step_hafnia_less_silica_eV": -1.883, "slab_gap_eV": 3.134, "highest_filled_state_shares": {"O": 0.94, "Si": 0.0, "Hf": 0.0, "Sr": 0.0, "Y": 0.05}, "lowest_empty_state_shares": {"O": 0.39, "Si": 0.0, "Hf": 0.61, "Sr": 0.0, "Y": 0.0}, "threshold_shift_V": 0.239, "largest_force_left_eV_per_angstrom": 0.099, "dopants": {"Sr": {"effective_coordination_number": 4.92, "oxygen_bond_angstrom": 2.514, "share_of_its_oxygens_on_Si": 0.73, "share_of_its_oxygens_on_Hf": 0.36}, "Y": {"effective_coordination_number": 4.74, "oxygen_bond_angstrom": 2.245, "share_of_its_oxygens_on_Si": 0.68, "share_of_its_oxygens_on_Hf": 0.4}}, "Si_O_Si_bridges": 38, "oxygens_on_one_Si": 19, "O_O_bonds": 0}, "structure_from_the_learned_potentials": {"cell_angstrom": [10.5, 10.5, 29.0], "elements": "O O O O O O Si Si Si O O O Si O Si Si Si Si O O O O O Si O O O Si O O Si O O O Si O O O Si O O Si O O O O O Si Si O Si O O O O O Si O O Si O Si O Si Si Si O O Si O O O O Hf Hf O Hf Hf O O Hf O O O Hf O O O O O O O Hf O Hf O O O O O Hf Hf O O O Hf Hf Hf O Hf O Hf O O O Hf O Hf O O O O O Hf O O O O O Hf O O Hf O Hf O O O Hf O O Hf Hf O O O O O Sr Y Y O Y Y Y O O O O Sr Y O O", "tags": "1100110000001101000110000111010110110110110000010000101110000101010101111222211212222121212221212122212221121111211212122121111222121111111122121111111111111111111", "positions_angstrom": [[6.043, 2.54, 11.5], [10.442, 6.934, 13.783], [2.245, 6.961, 5.876], [9.739, 0.756, 5.09], [1.304, 0.881, 10.951], [7.206, 9.658, 9.926], [4.377, 3.445, 6.658], [8.325, 4.834, 6.438], [2.793, 5.748, 6.805], [3.972, 4.904, 6.025], [1.731, 2.239, 8.728], [9.006, 8.667, 5.417], [4.724, 1.62, 11.527], [4.59, 0.901, 12.938], [6.05, 4.673, 8.666], [7.582, 2.059, 15.691], [5.438, 9.182, 6.494], [8.047, 7.608, 6.215], [8.058, 1.578, 6.86], [0.905, 3.369, 11.098], [0.284, 9.285, 12.379], [2.16, 9.079, 7.627], [0.265, 2.458, 6.666], [9.608, 6.411, 8.449], [4.755, 3.789, 8.218], [7.051, 4.014, 9.726], [2.761, 9.386, 11.682], [10.137, 3.089, 12.196], [3.973, 8.956, 5.819], [5.472, 8.696, 12.123], [6.451, 1.424, 6.738], [3.197, 5.768, 10.721], [9.288, 6.025, 16.436], [10.213, 9.863, 7.297], [7.266, 3.662, 11.305], [8.701, 2.887, 11.437], [1.187, 9.284, 5.219], [5.59, 6.087, 9.376], [9.82, 8.375, 13.351], [9.506, 5.06, 7.551], [9.141, 6.404, 9.992], [3.254, 5.452, 15.49], [5.422, 9.258, 8.137], [1.712, 4.614, 7.276], [3.032, 2.526, 6.544], [6.487, 8.022, 6.088], [5.645, 2.652, 6.026], [3.968, 6.55, 9.611], [9.346, 2.083, 6.0], [3.34, 6.514, 8.117], [2.411, 8.58, 6.091], [6.914, 4.845, 7.285], [3.315, 4.187, 14.542], [8.411, 7.38, 7.823], [0.669, 9.269, 9.811], [0.023, 1.844, 13.117], [1.867, 2.261, 10.368], [0.404, 7.352, 8.22], [8.251, 6.157, 5.501], [1.647, 2.975, 7.299], [6.047, 0.08, 5.934], [1.254, 9.81, 11.208], [5.942, 1.275, 8.271], [4.278, 9.148, 11.182], [10.173, 9.781, 5.676], [6.009, 10.367, 9.16], [8.738, 3.546, 5.516], [4.834, 0.183, 10.426], [0.667, 8.96, 8.241], [4.165, 8.125, 9.967], [8.343, 8.22, 12.691], [3.419, 2.384, 10.899], [8.73, 7.076, 19.389], [2.007, 4.44, 22.378], [9.004, 4.434, 22.384], [0.255, 0.298, 22.086], [0.26, 7.023, 23.479], [7.219, 8.437, 19.741], [7.204, 4.534, 18.281], [7.258, 5.549, 22.099], [9.092, 0.291, 18.321], [7.258, 0.3, 22.093], [5.51, 5.879, 23.91], [0.24, 3.02, 21.895], [3.756, 1.77, 23.479], [0.45, 1.077, 18.458], [2.005, 0.63, 23.896], [3.694, 3.874, 18.249], [5.504, 3.068, 23.864], [1.921, 4.161, 20.278], [2.015, 8.323, 23.842], [3.774, 8.272, 21.891], [0.251, 1.771, 23.478], [5.865, 7.064, 19.171], [3.765, 7.025, 23.479], [7.966, 3.527, 15.183], [9.011, 8.32, 23.856], [3.572, 1.162, 18.007], [2.011, 5.883, 23.902], [1.999, 3.07, 23.845], [5.51, 9.685, 22.375], [0.097, 8.197, 19.673], [9.007, 0.625, 23.904], [3.76, 0.3, 22.084], [5.515, 8.321, 23.854], [7.245, 3.097, 19.81], [5.433, 0.386, 17.639], [5.51, 4.434, 22.387], [1.574, 0.86, 15.906], [3.794, 2.51, 19.747], [0.207, 3.951, 18.275], [5.236, 5.304, 18.403], [5.502, 0.625, 23.902], [8.819, 1.436, 16.681], [3.444, 6.369, 19.088], [7.254, 1.771, 23.486], [2.97, 6.832, 14.664], [9.006, 9.684, 22.377], [4.306, 9.127, 18.028], [9.013, 5.878, 23.908], [3.764, 3.021, 21.898], [2.012, 9.012, 19.951], [3.762, 5.547, 22.094], [1.946, 10.445, 17.578], [10.371, 9.183, 17.929], [5.73, 1.726, 19.383], [6.212, 7.999, 14.996], [8.998, 3.068, 23.862], [7.252, 3.018, 21.901], [2.009, 9.689, 22.371], [9.038, 9.526, 20.213], [0.257, 5.546, 22.093], [3.923, 8.207, 19.719], [2.1, 1.644, 20.21], [0.355, 2.616, 19.83], [8.985, 4.253, 20.257], [8.796, 1.761, 19.657], [7.215, 9.83, 18.215], [1.973, 5.074, 18.468], [5.444, 4.203, 20.232], [0.254, 8.271, 21.893], [7.263, 7.025, 23.486], [9.166, 5.388, 18.297], [7.264, 8.269, 21.896], [7.257, 4.967, 12.265], [7.729, 0.94, 14.505], [4.958, 10.311, 15.741], [9.861, 9.141, 14.799], [1.901, 5.476, 12.632], [7.445, 7.58, 10.74], [6.402, 9.724, 13.901], [5.501, 9.406, 20.342], [4.346, 8.134, 15.945], [8.507, 5.336, 14.166], [10.132, 0.802, 14.849], [1.916, 5.442, 16.472], [4.564, 5.784, 16.504], [10.124, 4.429, 13.092], [2.144, 8.718, 16.612], [3.686, 1.872, 15.01], [0.584, 7.38, 15.971], [6.228, 1.971, 16.584], [0.574, 6.55, 18.646]]}, "structure_after_r2SCAN": {"cell_angstrom": [10.5, 10.5, 29.0], "elements": "O O O O O O Si Si Si O O O Si O Si Si Si Si O O O O O Si O O O Si O O Si O O O Si O O O Si O O Si O O O O O Si Si O Si O O O O O Si O O Si O Si O Si Si Si O O Si O O O O Hf Hf O Hf Hf O O Hf O O O Hf O O O O O O O Hf O Hf O O O O O Hf Hf O O O Hf Hf Hf O Hf O Hf O O O Hf O Hf O O O O O Hf O O O O O Hf O O Hf O Hf O O O Hf O O Hf Hf O O O O O Sr Y Y O Y Y Y O O O O Sr Y O O", "tags": "1100110000001101000110000111010110110110110000010000101110000101010101111222211212222121212221212122212221121111211212122121111222121111111122121111111111111111111", "positions_angstrom": [[6.061, 2.359, 11.362], [10.205, 6.944, 13.611], [2.245, 6.961, 5.876], [9.739, 0.756, 5.09], [1.367, 0.868, 10.944], [7.21, 9.741, 9.89], [4.377, 3.445, 6.658], [8.325, 4.834, 6.438], [2.793, 5.748, 6.805], [3.972, 4.904, 6.025], [1.731, 2.239, 8.728], [9.006, 8.667, 5.417], [4.68, 1.56, 11.439], [4.504, 0.811, 12.82], [6.05, 4.673, 8.666], [7.341, 1.993, 15.469], [5.438, 9.182, 6.494], [8.047, 7.608, 6.215], [8.058, 1.578, 6.86], [0.875, 3.36, 11.036], [0.191, 9.338, 12.36], [2.16, 9.079, 7.627], [0.265, 2.458, 6.666], [9.608, 6.411, 8.449], [4.755, 3.789, 8.218], [7.049, 3.958, 9.671], [2.686, 9.298, 11.675], [10.088, 3.051, 12.097], [3.973, 8.956, 5.819], [5.412, 8.627, 11.98], [6.451, 1.424, 6.738], [3.22, 5.696, 10.682], [8.96, 5.954, 16.19], [10.213, 9.863, 7.297], [7.234, 3.52, 11.224], [8.692, 2.788, 11.298], [1.187, 9.284, 5.219], [5.603, 6.099, 9.369], [9.626, 8.398, 13.199], [9.506, 5.06, 7.551], [9.13, 6.4, 9.985], [2.992, 5.378, 15.147], [5.422, 9.258, 8.137], [1.712, 4.614, 7.276], [3.032, 2.526, 6.544], [6.487, 8.022, 6.088], [5.645, 2.652, 6.026], [3.964, 6.523, 9.597], [9.346, 2.083, 6.0], [3.34, 6.514, 8.117], [2.411, 8.58, 6.091], [6.914, 4.845, 7.285], [3.002, 4.065, 14.268], [8.411, 7.38, 7.823], [0.621, 9.279, 9.806], [-0.005, 1.809, 13.002], [1.874, 2.263, 10.35], [0.404, 7.352, 8.22], [8.251, 6.157, 5.501], [1.647, 2.975, 7.299], [6.047, 0.08, 5.934], [1.207, 9.813, 11.202], [5.942, 1.275, 8.271], [4.19, 9.119, 11.108], [10.173, 9.781, 5.676], [5.978, 10.387, 9.142], [8.738, 3.546, 5.516], [4.74, 0.138, 10.342], [0.667, 8.96, 8.241], [4.052, 8.114, 9.888], [8.191, 8.314, 12.464], [3.426, 2.41, 10.844], [8.413, 6.92, 19.095], [1.683, 4.301, 22.014], [8.68, 4.295, 22.02], [-0.069, 0.16, 21.722], [-0.064, 6.884, 23.116], [6.896, 8.287, 19.384], [6.892, 4.408, 17.961], [6.934, 5.41, 21.735], [8.798, 0.123, 18.03], [6.934, 0.161, 21.729], [5.185, 5.741, 23.546], [-0.085, 2.881, 21.531], [3.432, 1.632, 23.115], [0.154, 0.864, 18.182], [1.681, 0.492, 23.532], [3.384, 3.748, 17.866], [5.18, 2.929, 23.5], [1.614, 4.017, 19.907], [1.691, 8.184, 23.478], [3.45, 8.134, 21.527], [-0.073, 1.633, 23.114], [5.523, 6.958, 18.789], [3.441, 6.887, 23.115], [7.758, 3.472, 15.055], [8.687, 8.182, 23.492], [3.314, 1.08, 17.682], [1.687, 5.745, 23.538], [1.674, 2.931, 23.481], [5.186, 9.546, 22.011], [-0.231, 8.029, 19.344], [8.683, 0.486, 23.54], [3.435, 0.161, 21.72], [5.191, 8.183, 23.49], [6.928, 2.952, 19.454], [5.163, 0.266, 17.35], [5.186, 4.296, 22.023], [1.348, 0.73, 15.705], [3.48, 2.4, 19.39], [-0.094, 3.793, 17.906], [4.926, 5.176, 18.054], [5.177, 0.486, 23.538], [8.547, 1.337, 16.462], [3.118, 6.221, 18.754], [6.93, 1.633, 23.122], [2.862, 6.74, 14.273], [8.682, 9.546, 22.013], [3.916, 9.068, 17.724], [8.689, 5.739, 23.544], [3.44, 2.882, 21.534], [1.687, 8.876, 19.588], [3.438, 5.408, 21.73], [1.737, 10.271, 17.348], [10.048, 8.979, 17.593], [5.43, 1.59, 19.107], [6.069, 7.889, 14.843], [8.673, 2.93, 23.498], [6.928, 2.879, 21.537], [1.684, 9.55, 22.007], [8.718, 9.381, 19.87], [-0.068, 5.407, 21.729], [3.605, 8.056, 19.369], [1.804, 1.505, 19.857], [0.052, 2.467, 19.472], [8.681, 4.107, 19.909], [8.487, 1.621, 19.334], [6.914, 9.682, 17.88], [1.668, 4.93, 18.076], [5.119, 4.074, 19.879], [-0.07, 8.132, 21.53], [6.938, 6.886, 23.122], [8.852, 5.234, 17.999], [6.94, 8.131, 21.532], [7.131, 4.77, 12.219], [7.535, 0.932, 14.248], [4.752, 10.19, 15.468], [9.529, 9.128, 14.659], [1.66, 5.541, 12.389], [7.379, 7.646, 10.53], [6.336, 9.609, 13.746], [5.188, 9.266, 19.984], [4.117, 8.028, 15.606], [8.323, 5.256, 14.016], [9.931, 0.773, 14.675], [1.634, 5.445, 16.115], [4.28, 5.678, 16.194], [9.998, 4.381, 12.986], [1.884, 8.592, 16.302], [3.416, 1.779, 14.789], [0.196, 7.375, 15.83], [5.973, 1.874, 16.339], [0.264, 6.393, 18.329]]}, "run_times": ["melt and quench of 2 cells with the learned potential PET-MAD, 64 runs (163 atoms): 2,223 to 6,086 s each on 4 vCPUs (AMD EPYC, Intel Xeon).", "r²SCAN relaxation, 128 runs (163 atoms): 107 to 1,267 s each on 16 vCPUs (AMD EPYC, Intel Xeon).", "HSE06 single point, 4 runs (163 atoms): 440 to 743 s each on 16 vCPUs (AMD EPYC)."]}